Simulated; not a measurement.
{"formula": "Y4MgGa12", "space_group": "Im-3m", "property": "plasma frequency and Fermi velocity", "method": {"name": "r²SCAN", "program": "The DFT code and BoltzTraP2 26.3.1", "known_error": "In our tests on 28 metals, its plasma frequencies missed the measured ones by 13% in the median and were mostly too high, most of all in the magnets Fe and FeSn, at 1.7 and 2.6 times the measured."}, "notes": ["BoltzTraP2 interpolated the bands from 2856 irreducible k-points. The sums over the Fermi surface are at 300 K, without spin–orbit coupling. The plasma frequency is Drude's, unscreened. All electrons are taken to have one mean free path λ, which isn't calculated. Correlations that make electrons heavier are left out."], "values": {"plasma_frequency_eV": 4.17, "rms_fermi_velocity_1e5_m_per_s": 5.53, "resistivity_times_mean_free_path_1e-16_ohm_m2": 17.9}, "structure": {"cell": {"a": 8.706}, "sites": [["Y", "8c", 0.25, 0.25, 0.25], ["Mg", "2a", 0, 0, 0], ["Ga", "12d", 0.25, 0, 0.5], ["Ga", "12e", 0.316, 0, 0]], "relaxed_in": "r²SCAN", "starting_structure": "a calculated one from the Alexandria database"}, "ground_state": {"method": "r²SCAN", "program": "dft", "energy_above_hull_meV_per_atom": 46, "magnetic_order": "none"}, "notes_on_the_results": {"notes": ["On their own k-mesh, these sums have 0.42 states per eV and atom at the Fermi level."]}, "run_times": {"this_property": ["r²SCAN single point with band energies (17 atoms, 6×6×6 k-mesh, bands at 16 k-points): 24 s on 4 vCPUs (AMD EPYC).", "r²SCAN single point with band energies, 13 runs (17 atoms, 6×6×6 k-mesh): from 10 s (bands at 35 k-points) to 90 s (bands at 1,428 k-points) on 16 vCPUs (AMD EPYC), summing to 8.3 min.", "BoltzTraP2, band interpolation and Boltzmann transport, 7 runs (17 atoms, 8 bands): from 5 s (16 irreducible k-points) to 2.2 min (2,856 irreducible k-points) on 4 vCPUs (AMD EPYC), summing to 3.2 min.", "Together these used 2.5 vCPU-hours."]}}